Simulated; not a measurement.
{"formula": "GeSi3", "space_group": "P-4m2", "property": "a dopant's or impurity's charge states, levels and formation energy", "of": {"defect": "Bi on Ge's site"}, "series": ["Guests on Ge's site in GeSi3 (P-4m2)", "Bi on Ge's site in different crystals"], "results": {"r²SCAN": {"method": {"name": "r²SCAN supercell at one k-point, searched from several starting structures in PBEsol, corrected for its size, and set against HSE06's band edges, with the energies of the states that are stable or nearly so from a larger supercell of 96 atoms at four k-points", "program": "VASP 6.6.1 for the supercells and the alignment of the band edges, and our DFT code for the host's permittivities, gap in HSE06 and competing phases, with our own scripts for the search, the relaxations and the size correction", "known_error": "As it's run here, 16 levels of single donors were 0.12 eV from measured ones on average, or 39% of their mean depth. It gave no value for 4 more, which may be the harder ones. For impurities of all sorts it missed our pass mark in Ge, since it lacked over a fifth of the levels and it often mistook the change from one guest to another: 29 levels were 24% of the gap off on average, and mostly too high. The tests of the method as it's run here weren't blind: the calculation, and our rules for which values count, were refined after results on those cases had been seen, though nothing was fitted to them. With earlier builds and no larger supercell, a blind test missed our pass mark on 20 donors, whose depths were 0.15 eV from measured ones on average (75% of the mean depth). Formation energies were checked only for 8 interstitial 3d metals in Si, and were 0.43 eV (16%) from measured ones on average, and mostly too low.", "formation_energies": "They are VASP's, all lowered by 0.07 eV, which is our DFT code's difference from it on single points at a charge of +1, each with its own elements. That is because VASP's PAW files here are lighter."}, "values": {"host_band_gap_in_HSE06_eV": 0.92, "stable_charges": [1, 0], "further_charges_may_be_stable": true, "transition_levels": [{"charges": "+1/0", "above_valence_band_eV": 0.85, "below_conduction_band_eV": 0.08, "kind": "probably a shallow donor"}], "formation_energy_with_fermi_level_at_valence_band_top_eV": {"+1": 0.92, "0": 1.77}, "formation_energy_with_fermi_level_in_mid_gap_eV": 1.38, "growth_for_these_energies": {"favours_the_defect": "most", "chemical_potentials_from_elements_at_0_K_eV": {"Bi": 0.0, "Ge": 0.0}, "in_equilibrium_with": ["the phases into which the crystal would decompose, in its place", "elemental Bi", "elemental Ge"]}, "unpaired_electrons": {"+1": 0, "0": 1}}, "bader_charges": {"method": "Bader's partition of r²SCAN's density in our DFT code, on VASP's structures and spins, in units of e. They are usually much smaller than formal charges.", "doubt": "For this defect, or for many in silicon, our DFT code warned of the partition, or left some electrons in basins without a nucleus. So all these charges may be far off.", "by_the_cell's_charge": {"+1": {"guest": -0.21, "atom_that_it_replaces": -0.37, "nearest_neighbours": [{"element": "Si", "count": 4, "mean_charge": 0.0, "in_the_perfect_crystal": 0.16}]}, "0": {"guest": -0.16, "atom_that_it_replaces": -0.37, "nearest_neighbours": [{"element": "Si", "count": 4, "mean_charge": -0.04, "in_the_perfect_crystal": 0.16}]}}}, "second_code": {"method": "Our DFT code repeated the stable states in r²SCAN as single points on VASP's structures and spins, with its own PAW files and its own energies of the elements. It then searched each for a lower electronic state, with the spin free and the atoms held. The structures, the band edges, any change in a larger supercell and any hydrogen-like estimate are taken from the first calculation, so those aren't checked.", "levels_above_valence_band": {"(+1/0)": {"VASP_eV": 0.85, "dft_eV": 0.87, "difference_as_percent_of_the_gap": 2.1}}, "formation_energy_from_the_elements_in_mid_gap": {"VASP_eV": 1.45, "dft_eV": 1.38, "difference_as_percent": -4.8}, "search_by_charge": {"+1": "It found no state more than 0.05 eV lower.", "0": "It found no state more than 0.05 eV lower."}}}, "HSE06": {"method": {"name": "HSE06 supercell at one k-point, with the atoms relaxed from where r²SCAN left them after a search in PBEsol, and corrected for its size, with r²SCAN's changes of energy in a larger supercell of 96 atoms at four k-points", "program": "Our DFT code, after the semilocal runs in VASP 6.6.1, with our own scripts for the search, the relaxations and the size correction", "known_error": "As it's run here, 19 levels of single donors were 0.10 eV from measured ones on average, or 32% of their mean depth. It gave no value for 1 more, which may be the harder ones. For impurities of all sorts it missed our pass mark in Ge, since it lacked over a fifth of the levels and it often mistook the change from one guest to another: 30 levels were 24% of the gap off on average, and mostly too high. The tests of the method as it's run here weren't blind: the calculation, and our rules for which values count, were refined after results on those cases had been seen, though nothing was fitted to them. With an earlier build of VASP, no larger supercell and the atoms held, a blind test missed our pass mark on 20 donors, whose depths were 0.13 eV from measured ones on average (59% of the mean depth)."}, "values": {"host_band_gap_eV": 0.91, "stable_charges": [1, 0], "further_charges_may_be_stable": true, "transition_levels": [{"charges": "+1/0", "above_valence_band_eV": 0.78, "below_conduction_band_eV": 0.14, "doubt": "One of its states may have a widely spread carrier, so it is less sure"}]}}, "DD-RSH-CAM": {"method": {"name": "DD-RSH-CAM supercell at one k-point, with the atoms relaxed from where r²SCAN left them after a search in PBEsol, and corrected for its size, with r²SCAN's changes of energy in a larger supercell of 96 atoms at four k-points", "program": "Our DFT code, after the semilocal runs in VASP 6.6.1, with our own scripts for the search, the relaxations and the size correction", "known_error": "As it's run here, 20 levels of single donors were 0.15 eV from measured ones on average, or 50% of their mean depth, and mostly too deep. For impurities of all sorts it missed our pass mark in Ge, since it lacked over a fifth of the levels and it often mistook the change from one guest to another: 30 levels were 23% of the gap off on average, and mostly too high. The tests of the method as it's run here weren't blind: the calculation, and our rules for which values count, were refined after results on those cases had been seen, though nothing was fitted to them. With an earlier build of VASP, no larger supercell and the atoms held, a blind test missed our pass mark on 17 donors, whose depths were 0.19 eV from measured ones on average (79% of the mean depth)."}, "values": {"host_band_gap_eV": 0.86, "stable_charges": [1, 0], "further_charges_may_be_stable": true, "transition_levels": [{"charges": "+1/0", "above_valence_band_eV": 0.69, "below_conduction_band_eV": 0.18, "doubt": "One of its states may have a widely spread carrier, so it is less sure"}]}}}, "agreement": "The functionals r²SCAN, HSE06 and DD-RSH-CAM agree that this defect can turn positive (a donor level), and that it is stable at a charge of +1 and 0. A level counts here however deep it is, and needn't dope the crystal. Further charges may be stable in each. The one level that can be compared is (+1/0): r²SCAN, HSE06 and DD-RSH-CAM put it 92%, 86% and 80% of the way up their gaps, and differ by 12% of the gap. These results aren't independent: the hybrids start from r²SCAN's structures and spins, or from each other's, and try no other charge, and r²SCAN takes HSE06's band edges.", "formation_energy_from_the_elements_in_mid_gap": {"about": "The guest comes from its element at 0 K, and any atom that it replaces returns to its own, so no compound limits their chemical potentials. The Fermi level is in the middle of HSE06's gap, and each method has its own lowest charge there. The elements have r²SCAN's structures and magnetic orders in each method, but for weak moments and moves worth under 0.05 eV, and any change that r²SCAN found in a larger supercell is added in each. Unless it's noted otherwise, the r²SCAN and rev-vdW-DF2 values are VASP's, shifted by our DFT code's difference from it on single points in r²SCAN. The HSE06 value comes from the same code and supercells as its levels, with no dispersion forces. The rev-vdW-DF2 value comes from single points in VASP on r²SCAN's structures and spins, at each charge within 0.5 eV of the lowest in r²SCAN. HSE06's and rev-vdW-DF2's formation energies haven't been checked against measurements.", "r²SCAN": {"program": "VASP, shifted towards our DFT code", "charge": 1, "energy_eV": 1.38}, "HSE06": {"program": "our DFT code", "charge": 1, "energy_eV": 1.33, "by_charge_with_fermi_level_at_valence_band_top_eV": {"+1": 0.88, "0": 1.66}}, "rev-vdW-DF2": {"program": "VASP, shifted towards our DFT code", "charge": 1, "energy_eV": 1.47}, "agreement": {"on_the_sign": "they agree", "spread_eV": 0.14, "spread_as_percent_of_the_mean_size": 10}}, "explaining_quantities": {"about": "These are for the first supercell, and the charges that came out stable, except those whose energy is only an estimate. Each functional relaxes from the last one's structure, and stops once it's predicted to gain under 8 meV more (16 in r²SCAN, after its first step), so distances may be a few hundredths of an Å off its own minimum, or still the last one's. One k-point can split bonds that should be equal, by as much as 6% for a soft centre in a narrow gap, and so a splitting of that size doesn't show a real distortion. A guest's move off its site may be false too. Orbitals are Kohn–Sham ones at the supercell's one k-point, which misses the band edges, and count from that functional's own valence-band top with no correction for the cell's charge, so they aren't transition levels. The nearest atoms needn't all be bonded.", "host_band_edges_on_r²SCAN's_structure_with_the_mean_potentials_aligned": {"r²SCAN": {"valence_band_top_eV": 0.0, "conduction_band_bottom_eV": 0.57}, "HSE06": {"valence_band_top_eV": -0.23, "conduction_band_bottom_eV": 0.69}}, "host_static_permittivity_in_r²SCAN_principal_values": [12.4, 12.4, 12.4], "r²SCAN": {"moments_and_shares": "within VASP's atomic spheres", "nearest_atoms_of_the_replaced_atom_Å": {"Si": [2.39, 2.39, 2.4, 2.4]}, "by_charge": {"+1": {"no_atom_moved_in_this_functional": true, "nearest_atoms_Å": {"Si": [2.62, 2.62, 2.63, 2.63]}, "guest_off_its_site_Å": 0.01, "largest_move_of_a_host_atom_Å": 0.24, "the_cell's_moment_μB": 0, "highest_filled_orbital": {"eV": -0.29, "percent_on_the_guest": 5}, "lowest_empty_orbital": {"eV": 0.9, "percent_on_the_guest": 12}}, "0": {"no_atom_moved_in_this_functional": true, "nearest_atoms_Å": {"Si": [2.64, 2.65, 2.65, 2.65]}, "guest_off_its_site_Å": 0.06, "largest_move_of_a_host_atom_Å": 0.29, "the_cell's_moment_μB": 1, "moment_on_the_guest_μB": 0.0, "highest_filled_orbital": {"eV": 0.77, "percent_on_the_guest": 12}, "lowest_empty_orbital": {"eV": 0.94, "percent_on_the_guest": 10}}}}, "HSE06": {"moments_and_shares": "Hirshfeld's and Voronoi's, in our DFT code", "nearest_atoms_of_the_replaced_atom_Å": {"Si": [2.39, 2.39, 2.4, 2.4]}, "by_charge": {"+1": {"nearest_atoms_Å": {"Si": [2.6, 2.6, 2.61, 2.61]}, "guest_off_its_site_Å": 0.01, "largest_move_of_a_host_atom_Å": 0.21, "the_cell's_moment_μB": 0, "highest_filled_orbital": {"eV": -0.33, "percent_on_the_guest": 2}, "lowest_empty_orbital": {"eV": 1.3, "percent_on_the_guest": 4}}, "0": {"nearest_atoms_Å": {"Si": [2.63, 2.63, 2.63, 2.64]}, "guest_off_its_site_Å": 0.05, "largest_move_of_a_host_atom_Å": 0.27, "the_cell's_moment_μB": 1, "moment_on_the_guest_μB": 0.03, "highest_filled_orbital": {"eV": 0.95, "percent_on_the_guest": 4}, "lowest_empty_orbital": {"eV": 1.32, "percent_on_the_guest": 4}}}}, "DD-RSH-CAM": {"moments_and_shares": "Hirshfeld's and Voronoi's, in our DFT code", "nearest_atoms_of_the_replaced_atom_Å": {"Si": [2.39, 2.39, 2.4, 2.4]}, "by_charge": {"+1": {"nearest_atoms_Å": {"Si": [2.6, 2.6, 2.61, 2.61]}, "guest_off_its_site_Å": 0.01, "largest_move_of_a_host_atom_Å": 0.22, "the_cell's_moment_μB": 0, "highest_filled_orbital": {"eV": -0.32, "percent_on_the_guest": 2}, "lowest_empty_orbital": {"eV": 1.23, "percent_on_the_guest": 3}}, "0": {"nearest_atoms_Å": {"Si": [2.63, 2.63, 2.63, 2.64]}, "guest_off_its_site_Å": 0.05, "largest_move_of_a_host_atom_Å": 0.27, "the_cell's_moment_μB": 1, "moment_on_the_guest_μB": 0.03, "highest_filled_orbital": {"eV": 0.83, "percent_on_the_guest": 4}, "lowest_empty_orbital": {"eV": 1.25, "percent_on_the_guest": 3}}}}}, "structure": {"host": {"relaxed_in": "r²SCAN", "relaxed_by": "our DFT code", "cell": {"a": 3.886, "c": 5.493}, "sites": [["Ge", "1a", 0, 0, 0], ["Si", "1c", 0.5, 0.5, 0.5], ["Si", "2g", 0, 0.5, 0.2549]], "starting_structure": "an ordered model of a disordered alloy, made by putting other elements into a structure from the Materials Project or the Crystallography Open Database and relaxing it with the learned potential PET-OMat"}, "defect_in_r²SCAN": {"supercell_vectors_Å": [[-3.886, -7.771, -5.493], [3.886, -7.771, 5.493], [-7.771, 3.886, 5.493]], "the_16_nearest_atoms_from_the_guest_by_charge_Å": {"+1": [["Si", 0.0, 2.11, 1.55], ["Si", 0.0, -2.11, 1.55], ["Si", 2.14, 0.0, -1.53], ["Si", -2.13, 0.0, -1.55], ["Ge", 0.01, -3.91, 0.0], ["Ge", -0.01, 3.92, 0.0], ["Ge", 3.93, 0.01, 0.04], ["Si", 1.96, -1.98, -2.78], ["Si", 1.95, 1.98, -2.78], ["Ge", -3.93, -0.01, 0.01], ["Si", -1.96, -1.98, -2.78], ["Si", -1.97, 1.98, -2.78], ["Si", 1.98, -1.95, 2.8], ["Si", -1.98, -1.95, 2.8], ["Si", -1.98, 1.96, 2.8], ["Si", 1.98, 1.96, 2.8]], "0": [["Si", -0.06, 2.15, 1.55], ["Si", -0.06, -2.14, 1.55], ["Si", -2.15, 0.0, -1.56], ["Si", 2.12, 0.01, -1.6], ["Ge", 3.89, 0.01, 0.02], ["Si", 1.93, -1.95, 2.78], ["Ge", -0.05, -3.91, -0.02], ["Si", 1.93, 1.97, 2.78], ["Ge", -0.07, 3.91, -0.03], ["Si", 1.9, -1.98, -2.8], ["Si", 1.9, 1.98, -2.81], ["Si", -2.04, -1.95, 2.78], ["Si", -2.04, 1.97, 2.78], ["Ge", -3.97, -0.01, -0.02], ["Si", -2.01, 1.97, -2.8], ["Si", -2.01, -1.97, -2.8]]}}}, "notes": {"on all the methods": ["Charges from +1 to −1 were calculated, in a supercell of 48 atoms whose images lie 10.3 Å apart. There, at one mean-value k-point, away from Γ, VASP relaxed 16 defect structures with PBEsol, and then, with r²SCAN, the best at each charge that the defect held. A relaxation stops, often at its first step in the second functional, once it is predicted to gain under 4 meV more in the first or 8 meV in the second (16 after its first step), and that gain is counted. One that runs out of steps may have up to 50 meV left. The size correction (after Kumagai and Oba) uses a static permittivity of 12.4. Of the structures in PBEsol, 8 began from random distortions, at charges of +1 and 0. Where PBEsol left other forms near the best there, the lowest few were relaxed in r²SCAN too. That stage found no clearly lower state that is counted.", "Spin–orbit coupling is left out, and could move a level in the 6p shell of Bi by half an eV or more, though hardly one in its 6s shell. At a charge of −1 the extra electrons spread widely from each of the search's usual starting structures that settled in PBEsol, whose conduction band lies too low. So three distorted starting structures were relaxed again at a k-point where that band lies 0.15 eV higher. The lowest structure that kept those electrons localised gave no such state back at the usual k-point, with its atoms held. A DX centre isn't ruled out.", "Only the nearest neighbours are listed, so longer bonds may be left out.", "Every value leaves out spin–orbit coupling, which in r²SCAN narrows the host's gap by 0.04 eV (7%).", "The host was relaxed with its symmetry kept. On a coarser k-mesh that both codes took, VASP's gap with the supercell's PAW files differs from our DFT code's in HSE06 by +0.010 eV (+1.1%), and in DD-RSH-CAM by +0.031 eV (+3.5%).", "DD-RSH-CAM's share of exact exchange comes from the electronic permittivity in r²SCAN, and wasn't made self-consistent. Fitted to the screening in the random-phase approximation on r²SCAN's bands, its inverse range is 1.23 Å⁻¹.", "The search can still miss a lower structure. In 91 settled defects of a random sample, twelve further random starting structures at each charge that they held lowered the least energy at some Fermi level by over 0.1 eV in 11, in r²SCAN's first supercell. The median of those falls was 0.4 eV (17% of the gap), and the largest 1.9 eV. Counting unstable charges too, 27 of 424 states fell by over 0.1 eV. This record's values include no such further random structures.", "To scale any error here, 0.1 eV is 11% of this crystal's gap in HSE06. The tests and other runs of ours that the methods' notes cite mostly used earlier builds of the programs."], "on r²SCAN": ["Aligned by the mean electrostatic potential, HSE06's valence-band top lies 0.23 eV below r²SCAN's, and its conduction-band bottom 0.12 eV above r²SCAN's, whose gap is 0.57 eV with the supercell's settings. Unless it is said below, a deep level stays put while those edges move, so its depth changes by that edge's shift.", "With r²SCAN, VASP also relaxed the states that are stable or nearly so in a larger supercell, of 96 atoms whose images lie 13.5 Å apart, and corrected them likewise. That changed their energies by −0.03 eV at +1 and −0.25 eV at 0. In that cell they and the perfect crystal were last relaxed with four k-points in place of one, which by itself changed their energies by up to 0.01 eV, except that a state with a trapped or a widely spread carrier kept one, and takes that change from a state without it. The results include those changes, while the structures are the first cell's. Any other charge takes the change of the nearest one that was repeated. Counting from the valence-band top, the first cell alone gave (+1/0) shallow, about 0.029 eV from the conduction-band bottom by a hydrogen-like model.", "At a charge of 0 the electron has a wide orbital made of the band's own states, so that electron's energy is counted from the conduction-band bottom, and moves with it from r²SCAN to HSE06.", "At a charge of +1, it has 4 Si at 2.63 Å, where Ge had 4 Si at 2.39 Å. At a charge of 0, with one unpaired electron and 40% of the atoms' spin on four Si, it has 4 Si at 2.65 Å, where Ge had 4 Si at 2.39 Å.", "These energies put the crystal 8 meV per atom above its competing phases of other formulas, which is within the functional's error, so it is taken as level with them, which narrows the chemical potentials' range or fixes them.", "With the Fermi level at the valence-band top, the formation energy is 3.11 eV at a charge of −1. By these runs that charge is never stable, and in a larger cell the defect may not keep it.", "The level (+1/0) is probably shallow, since nearly all of its depth is the correction for the cell's size.", "The chemical potentials rest on energies at 0 K in r²SCAN, by our DFT code, of the elements, the host and any competing phases, each relaxed within its symmetry and searched for lower magnetic states in small cells. Those phases were picked from lists of known and predicted crystals by earlier calculations and learned potentials' estimates, so one may have been missed. Unmeasured cells that seem to be only the host with a little of the guest weren't counted."], "on HSE06": ["Our DFT code then relaxed the perfect cell and three of the defect's structures in HSE06, on the same lattice. The perfect cell's atoms hardly moved. The valence-band top and the gap of 0.91 eV are HSE06's by our DFT code for the crystal's own cell, whose atoms were relaxed likewise, but on a k-mesh and with its symmetry kept. That narrowed the gap by 0.01 eV.", "A carrier is widely spread in the hybrid. Such an electron's level is less sure.", "At each structure's end our DFT code searched for a lower electronic state, with the net spin free. The atoms were held in that search, so it can miss a state that is lower only once they have moved. For the states that count it found none more than 0.03 eV lower.", "With r²SCAN, VASP also relaxed the states that are stable or nearly so in a larger supercell, of 96 atoms whose images lie 13.5 Å apart, and corrected them likewise. That changed their energies by −0.03 eV at +1 and −0.25 eV at 0. In that cell they and the perfect crystal were last relaxed with four k-points in place of one, which by itself changed their energies by up to 0.01 eV, except that a state with a trapped or a widely spread carrier kept one, and takes that change from a state without it. HSE06 wasn't run in that cell, and its energies at those charges are given the same changes. Any other charge takes the change of the nearest one that was repeated.", "As the Fermi level rises through the gap, the defect's charge goes from +1 to 0. (+1/0) lies 0.78 eV above the valence-band top and 0.14 eV below the conduction-band bottom. No negative state was found to be stable in the gap (though the crossing (0/−1) lies only 0.34 eV inside the conduction band).", "Counting from the valence-band top, the study from r²SCAN's energies, in HSE06's gap of 0.92 eV on r²SCAN's structure, has (+1/0) at 0.85 eV.", "At a charge of +1, it has 4 Si at 2.60 Å, where Ge had 4 Si at 2.39 Å. At a charge of 0, with one unpaired electron, it has 4 Si at 2.63 Å, where Ge had 4 Si at 2.39 Å.", "The defect's own relaxation in HSE06 gained 0.01 eV at +1, 0.00 eV at 0 and 0.01 eV at −1. At a charge of 0 a carrier has a wide orbital, which in so small a cell gains up to 0.13 eV too much by exchange with itself, so it may be bound that much less."], "on DD-RSH-CAM": ["Our DFT code then relaxed the perfect cell and three of the defect's structures in DD-RSH-CAM, on the same lattice. The perfect cell's atoms hardly moved. The valence-band top and the gap of 0.86 eV are DD-RSH-CAM's by our DFT code for the crystal's own cell, whose atoms were relaxed likewise, but on a k-mesh and with its symmetry kept. That narrowed the gap by 0.03 eV. DD-RSH-CAM's share of exact exchange falls from 100% at short range to 8% at long range, which is the inverse of the crystal's electronic permittivity, and is half way between at 0.4 Å.", "A carrier is widely spread in the hybrid. Such an electron's level is less sure.", "At each structure's end our DFT code searched for a lower electronic state, with the net spin free. The atoms were held in that search, so it can miss a state that is lower only once they have moved. For the states that count it found none more than 0.03 eV lower.", "With r²SCAN, VASP also relaxed the states that are stable or nearly so in a larger supercell, of 96 atoms whose images lie 13.5 Å apart, and corrected them likewise. That changed their energies by −0.03 eV at +1 and −0.25 eV at 0. In that cell they and the perfect crystal were last relaxed with four k-points in place of one, which by itself changed their energies by up to 0.01 eV, except that a state with a trapped or a widely spread carrier kept one, and takes that change from a state without it. DD-RSH-CAM wasn't run in that cell, and its energies at those charges are given the same changes. Any other charge takes the change of the nearest one that was repeated.", "As the Fermi level rises through the gap, the defect's charge goes from +1 to 0. (+1/0) lies 0.69 eV above the valence-band top and 0.18 eV below the conduction-band bottom. No negative state was found to be stable in the gap (though the crossing (0/−1) lies only 0.29 eV inside the conduction band).", "Counting from the valence-band top, the study from r²SCAN's energies, in HSE06's gap of 0.9 eV, has (+1/0) at 0.85 eV. That puts (+1/0) 0.08 eV below HSE06's conduction-band bottom.", "At a charge of +1, it has 4 Si at 2.61 Å, where Ge had 4 Si at 2.39 Å. At a charge of 0, with one unpaired electron, it has 4 Si at 2.63 Å, where Ge had 4 Si at 2.39 Å.", "The defect's own relaxation in DD-RSH-CAM gained 0.00 eV at +1, 0.00 eV at 0 and 0.00 eV at −1. At a charge of 0 a carrier has a wide orbital, which in so small a cell gains up to 0.16 eV too much by exchange with itself, so it may be bound that much less.", "The following capture's numbers are only for information, and aren't settled, since a carrier has a wide orbital, which so small a cell confines. At a charge of 0 the defect can capture a hole from the valence-band top, which frees 0.69 eV. The atoms then move, by 0.9 amu^½ Å in mass-weighted distance, and give 0.04 eV to phonons, so the emission peaks at 0.65 eV. They relax too little within the cell for the phonons' energy to be told from noise, but by a classical estimate the band is 0.10 eV wide at half its height at 300 K. As it came, that energy is 41 meV, for a Huang–Rhys factor of 0.9, which is only for information. The two states' parabolas cross 3.0 eV up, which is the classical barrier to capture without light. Any error in DD-RSH-CAM's gap passes into these energies."]}, "run_times": ["HSE06 single point, with a search for lower states, in our DFT code (48 atoms): 65 s on 8 vCPUs (AMD EPYC).", "HSE06 relaxation, with a search for lower states, in our DFT code, 4 runs (48 atoms): 29 to 567 s each on 8 vCPUs (AMD EPYC, Intel Xeon).", "HSE06 band edges of the host in our DFT code (4 atoms): 4 s on 16 vCPUs (AMD EPYC).", "HSE06 relaxation of the host's own cell in our DFT code (4 atoms): 11 s on 8 vCPUs (Intel Xeon).", "HSE06 band edges of the host in our DFT code (4 atoms): 14 s on 8 vCPUs (Intel Xeon).", "DD-RSH-CAM single point, with a search for lower states, in our DFT code, 2 runs (48 atoms): 68 to 99 s each on 8 vCPUs (AMD EPYC, Intel Xeon).", "DD-RSH-CAM relaxation, with a search for lower states, in our DFT code, 4 runs (48 atoms): 33 to 285 s each on 8 vCPUs (AMD EPYC, Intel Xeon).", "DD-RSH-CAM band edges of the host in our DFT code (4 atoms): 4 s on 16 vCPUs (AMD EPYC).", "DD-RSH-CAM relaxation of the host's own cell in our DFT code (4 atoms): 11 s on 8 vCPUs (AMD EPYC).", "DD-RSH-CAM band edges of the host in our DFT code (4 atoms): 12 s on 8 vCPUs (Intel Xeon).", "HSE06 single point of a reference in our DFT code, 2 runs (2 atoms): 16 s each on 8 vCPUs (AMD EPYC).", "r²SCAN single point, with a search for lower states, in our DFT code, 3 runs (48 atoms): 25 to 63 s each on 8 vCPUs (AMD EPYC, Intel Xeon).", "r²SCAN single point of a reference in our DFT code, 2 runs (2 atoms): 4 to 6 s each on 8 vCPUs (AMD EPYC)."]}